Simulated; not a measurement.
{"formula": "Na2PbVBr6", "space_group": "R3", "property": "band gap", "method": {"name": "HSE06, without phonons or spin–orbit coupling, but for the values that name the coupling", "program": "dft", "known_error": "In our tests on 44 magnetic insulators of 3d metals, HSE06 missed the measured gap, mostly an edge of absorption, by 0.7 eV on average, and was usually too wide."}, "notes": ["The least direct gap is taken within one spin.", "Excitations within a partly filled d shell can absorb light far below this gap.", "That is with the moments along c, and is only an estimate, since a magnet's band edges may be other states in the two methods.", "Coordinates of k are in the reciprocal axes of the conventional cell.", "The remaining notes are on the crystal's structure and ground state.", "r²SCAN+U+rVV10 can choose the wrong magnetic order, or give one to a crystal that really has none."], "caution": "The crystal's structure or ground state is in some doubt; see the notes after the results.", "values": {"band_gap_eV": 3.39, "gap_type": "indirect", "valence_top_at": "zone-boundary point k = (0, 0.5, 1)", "conduction_bottom_at": "zone-boundary point k = (0.5, 0, 0.5)", "least_direct_gap_eV": 3.51, "least_direct_gap_at": "zone-boundary point k = (0.5, 0, 0.5)", "band_gap_with_spin_orbit_eV": 2.93, "sizes_of_the_largest_moments_within_atomic_spheres_μB": {"V": 2.61}}, "structure": {"cell": {"a": 7.205, "c": 19.481}, "sites": [["Na", "3a", 0, 0, 0], ["Na", "3a", 0, 0, 0.4898], ["Pb", "3a", 0, 0, 0.1909], ["V", "3a", 0, 0, 0.6835], ["Br", "9b", 0.0132, 0.3654, 0.4244], ["Br", "9b", 0.0376, 0.662, 0.266]], "relaxed_in": "r²SCAN+U+rVV10 (U = 1 eV on V)", "starting_structure": "a calculated one from the Alexandria database"}, "ground_state": {"method": "r²SCAN+U+rVV10", "program": "dft", "energy_above_hull_meV_per_atom": 53, "band_gap_eV": 2.59, "band_gap_with_spin_orbit_eV": 2.13, "magnetic_order": "ferromagnetic", "kind_of_order_is_decided_in_this_method": false}, "notes_on_the_results": {"notes": ["Both edges belong to the majority spin.", "The gap with spin–orbit coupling is HSE06's, less the 0.46 eV that the coupling takes from the gap in r²SCAN+U+rVV10 on this structure.", "The remaining notes are on the crystal's structure and ground state.", "The magnetic order is undecided, since the lowest states are too close to rank with confidence. The spins lie 7.2 Å or more apart and hardly couple, so they would be paramagnetic at all but the lowest temperatures.", "The gap depends on the order: in r²SCAN+U+rVV10 and on the same k-points, another state, with opposed spins and no net moment, has a gap that is 0.21 eV wider."]}, "run_times": {"this_property": ["HSE06 single point with band energies (10 atoms, 3×3×3 k-mesh, bands at 3 k-points, spin-polarised): 58 s on 16 vCPUs (Intel Xeon)."]}}